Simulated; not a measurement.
{"formula": "Ag2HgSnSeS3", "space_group": "Cm", "property": "band gap", "method": {"name": "HSE06, without phonons or spin–orbit coupling, but for the values that name the coupling", "program": "dft", "known_error": "In our tests on 80 compounds of Cu or Ag, HSE06 missed the measured gap by 0.35 eV on average, and was usually too narrow."}, "notes": ["The change that spin–orbit coupling makes to the gap is from HSE06 made self-consistent with it.", "The remaining notes are on the crystal's structure and ground state.", "The ground state's two gaps alone don't show whether spin–orbit coupling has inverted the bands."], "structure": {"cell": {"a": 8.246, "b": 8.095, "c": 7.248, "beta": 124.23}, "sites": [["Ag", "4b", 0, 0.2254, 0], ["Hg", "2a", 0.466, 0, 0.4846], ["Sn", "2a", 0.9735, 0, 0.4836], ["Se", "2a", 0.3462, 0, 0.7523], ["S", "2a", 0.8483, 0, 0.7147], ["S", "4b", 0.3643, 0.2616, 0.2386]], "relaxed_in": "r²SCAN+rVV10", "starting_structure": "a calculated one from the Open Quantum Materials Database"}, "values": {"band_gap_eV": 0.81, "gap_type": "direct", "valence_top_at": "Γ", "conduction_bottom_at": "Γ", "least_direct_gap_eV": 0.81, "band_gap_with_spin_orbit_eV": 0.8, "least_direct_gap_with_spin_orbit_eV": 0.8}, "ground_state": {"method": "r²SCAN+rVV10", "program": "dft", "energy_above_hull_meV_per_atom": 31, "band_gap_eV": 0.19, "band_gap_with_spin_orbit_eV": 0.19, "magnetic_order": "none"}, "run_times": {"this_property": ["HSE06 single point with band energies, 6 runs (8 atoms): from 38 s (45 k-points, bands at 1 k-point) to 81 s (75 k-points, bands at 5 k-points) on 16 vCPUs (AMD EPYC), summing to 6.3 min.", "HSE06 single point, 3 runs (8 atoms): from 27 s (45 k-points) to 66 s (60 k-points) on 16 vCPUs, summing to 2.4 min.", "HSE06+SOC single point with band energies, 2 runs (8 atoms, 60 k-points): 7.5 min (bands at 1 k-point) and 31 min (bands at 5 k-points) on 16 vCPUs.", "Together these used 13 vCPU-hours."]}}